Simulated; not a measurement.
{"formula": "Pt3Zn", "space_group": "Cmmm", "property": "optical response and colour of a metal", "method": {"name": "r²SCAN", "program": "dft", "known_error": "In our tests on 21 metals, its reflectance near 633 nm missed the measured one by 4 percentage points in the median, but by 19 to 28 in copper, TiN and AuAl₂, and in an earlier test by 38 in VN."}, "notes": ["The spectrum is that of independent particles, without local fields or spin–orbit coupling. The free electrons' damping isn't calculated, but taken as 0.1 eV. The transitions between bands are smeared by 0.1 eV, and their lifetimes, which would smooth peaks and dips, are left out.", "A reflectance is a flat surface's at normal incidence, and the colour is that of its mirror reflection in daylight. They and ε are means over polarisations. The film is free-standing and has that mean ε, and the sunlight is AM1.5G. The sphere is far smaller than the wavelength, and a value for a range is a mean over photon energy.", "The lowest plasmon is taken as the first energy at which ε₁ rises through zero with an ε₂ under 2, or under 5 if that zero is sharp."], "values": {"unscreened_plasma_energy_of_free_electrons_eV": 7.13, "least_unscreened_plasma_energy_over_polarisations_eV": 6.33, "polarisation_of_plasmon_and_onset": "along c", "lowest_plasmon_eV": null, "interband_onset_eV": null, "reflectance_percent": {"450 nm": 59, "550 nm": 64, "633 nm": 69, "650 nm": 70}, "permittivity_at_633_nm": {"ε1": -13, "ε2": 18}, "interband_ε2": {"0.5 eV": 87, "0.75 eV": 44, "1 eV": 32, "1.25 eV": 26, "1.5 eV": 23, "2 eV": 17, "3 eV": 12, "5 eV": 5.8}, "plasmonic_quality_−ε1/ε2_at_633_nm": 0.71, "colour_CIELAB": {"L*": 84, "a*": 2, "b*": 5, "C*": 6}, "sunlight_absorbed_by_an_opaque_piece_percent": 28, "daylight_through_a_10_nm_film_percent": 25, "width_of_hyperbolic_range_eV": 0.0, "absorption_of_a_small_sphere_in_water_um2_per_um3": {"400 to 700 nm": 17, "700 to 1350 nm": 3.3}, "mean_interband_ε2_from_800_to_2500_nm": 38}, "structure": {"cell": {"a": 5.6, "b": 7.56, "c": 2.797}, "sites": [["Pt", "2a", 0, 0, 0], ["Pt", "4f", 0.25, 0.25, 0.5], ["Zn", "2b", 0.5, 0, 0]], "relaxed_in": "r²SCAN", "starting_structure": "a calculated one from the Alexandria database"}, "ground_state": {"method": "r²SCAN", "program": "dft", "energy_above_hull_meV_per_atom": 0, "magnetic_order": "none"}, "notes_on_the_results": {"notes": ["The free electrons' plasma energy is 7.13 eV (6.3 along a, 6.8 along b and 8.2 along c). The plasmon is given for light polarised along c, where the crystal conducts best. That polarisation's ε₁ first rises through zero at 5.05 eV, but with an ε₂ of 5.6 that is too damped to count as a plasmon. That polarisation has no plasmon up to 24 eV.", "For light polarised along c, the ε₂ of the transitions between bands is already over 1 at 0.3 eV, the lowest energy that is looked at, so no onset is given.", "At 633 nm, by axis, ε is −7.7 + 23i along a, −14 + 17i along b and −16 + 14i along c. Depending on the polarisation, it reflects 63% along a, 70% along b and 75% along c, a contrast of 12 points.", "The absorption of a small sphere of it in water has no strong, clear peak between 0.5 and 5 eV, but rises to 76 μm² per μm³ by 5 eV. The sphere's plasmon needs ε₁ near −3.5 and a small ε₂.", "From 5.90 eV to 6.43 eV, ε₁ is negative for one polarisation and positive for another, and that is the widest of several such stretches. But to count as hyperbolic it has to be larger in size than ε₂ in both, and no such range is 0.05 eV wide. Within that stretch it comes nearest at 6.08 eV, where ε is −0.35 + 5.7i along a, 0.30 + 5.7i along b and 1.1 + 6.2i along c."]}, "run_times": {"this_property": ["r²SCAN single point with independent-particle optics (4 atoms, 1,024 k-points, 69 bands, k·p interpolation between the k-points): 91 s on 4 vCPUs (Intel Xeon)."]}}